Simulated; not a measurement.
{"formula": "Sc3S2", "space_group": "R-3m", "property": "plasma frequency and Fermi velocity", "method": {"name": "r²SCAN", "program": "The DFT code and BoltzTraP2 26.3.1", "known_error": "In our tests on 28 metals, its plasma frequencies missed the measured ones by 13% in the median and were mostly too high, most of all in the magnets Fe and FeSn, at 1.7 and 2.6 times the measured."}, "notes": ["BoltzTraP2 interpolated the bands from 256 irreducible k-points. The sums over the Fermi surface are at 300 K, without spin–orbit coupling. The plasma frequency is Drude's, unscreened. All electrons are taken to have one mean free path λ, which isn't calculated. Correlations that make electrons heavier are left out.", "These are the figures of the magnetic order that is given, and can change much with that order."], "caution": "The crystal's structure or ground state is in some doubt; see the notes after the results.", "values": {"plasma_frequency_eV": 2.55, "rms_fermi_velocity_1e5_m_per_s": 3.06, "resistivity_times_mean_free_path_1e-16_ohm_m2": 26.7, "lowest_plasma_frequency_eV": 2.49, "highest_plasma_frequency_eV": 2.68, "resistivity_times_mean_free_path_along_best_axis_1e-16_ohm_m2": 25.8, "resistivity_times_mean_free_path_along_worst_axis_1e-16_ohm_m2": 28.6, "spin_polarisation_of_current_percent": 30}, "structure": {"cell": {"a": 3.587, "c": 26.326}, "sites": [["Sc", "3a", 0, 0, 0], ["Sc", "6c", 0, 0, 0.2157], ["S", "6c", 0, 0, 0.392]], "relaxed_in": "r²SCAN", "starting_structure": "a calculated one from the Alexandria database"}, "ground_state": {"method": "r²SCAN", "program": "dft", "energy_above_hull_meV_per_atom": 8, "magnetic_order": "ferromagnetic"}, "notes_on_the_results": {"notes": ["The plasma frequency is 2.49 eV in the ab plane and 2.68 along c, with a root mean square of 2.55.", "The resistivity times λ is 25.8 × 10⁻¹⁶ Ω m² in the ab plane and 28.6 along c, with a harmonic mean of 26.7.", "The mean plasma frequency is 2.06 eV for the majority spin and 1.51 eV for the minority spin, which add in squares. In these sums the two spins have 0.17 and 0.35 states per eV and atom, with root-mean-square velocities of 4.27 and 2.21 × 10⁵ m/s. With one relaxation time, the current's spin polarisation is 30%, in favour of the majority spin.", "The remaining notes are on the crystal's structure and ground state.", "DFT often gives a metal weak moments that the real one lacks, so this one's may not be real."]}, "run_times": {"this_property": ["r²SCAN single point with band energies (5 atoms, 968 k-points, bands at 88 k-points, spin-polarised): 18 s on 4 vCPUs (AMD EPYC).", "r²SCAN single point with band energies, 2 runs (5 atoms, 968 k-points, spin-polarised): 9 s (bands at 320 k-points) and 12 s (bands at 256 k-points) on 16 vCPUs (AMD EPYC).", "BoltzTraP2, band interpolation and Boltzmann transport, 2 runs (5 atoms, 7 bands): 4 s (256 irreducible k-points) and 5 s (88 irreducible k-points) on 4 vCPUs (AMD EPYC).", "Together these used 7.4 vCPU-minutes."]}}